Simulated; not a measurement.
{"property": "how strain changes a hop's barrier", "host": "hexagonal La2O3", "formula": "La2O3", "defect": "an interstitial Pd", "symbol": "Pd_i", "method": "Plane-wave PAW DFT, in a supercell of 120 sites with one k-point away from Γ, Gaussian smearing of 0.01 eV and no symmetry, at 0 K and without vibrations, dispersion or spin–orbit coupling. The starts are the lowest form and the highest saddle of the lowest path for long-range travel that a search with elastic bands had found in r²SCAN, without strain and with an older build. r²SCAN relaxed the atoms to 0.005 eV/Å without strain, and to 0.01 at each strain of the series. The saddle, to twice those forces, came from a minimum-mode search that tested its curvature and order once but not its ends, and was mostly followed by relaxations across that mode and our own Newton steps along it. HSE06 and PBEsol each moved the atoms again, without strain. Each method has its own lattice and elastic constants, and its cutoff's middle is 570 eV in r²SCAN, 510 eV in HSE06 and 510 eV in PBEsol. Each relaxed cell was searched for lower electronic states. A strained one starts from the unstrained structure and magnetic order, so another form may come lower under strain. Dipoles come from the stress less the perfect supercell's, averaged over the defect's own symmetry. Charged formation energies have Kumagai and Oba's correction, with r²SCAN's static permittivity and its slope in the strain. Their dipoles take the band edge's own slope, in place of the program's estimated offset. A barrier is a plain difference of energies.", "known_error": "This kind missed its check against measurements. The main methods missed five measured migration volumes, all small, by 93% of their mean size on average. Only one was in a host with a gap, germanium, where r²SCAN has the right sign but over twice the size. No saddle's anisotropy was checked. A migration volume can depend on the supercell's size, mostly in oxides and Ge. In r²SCAN a larger supercell changed 13 of 77 migration volumes by over 10% and 0.5 Å³, with a median of 19% among those. Ten of them were among the 32 in oxides, and two among the five in Ge.", "definitions": "Strain and stress are positive in tension. The conventional cell's a lies along x and its b in the plane of x and y, and tensors are listed as xx, yy, zz, yz, xz and xy. The elastic dipole is minus the formation energy's slope in the strain, with the atoms' chemical potentials fixed. The relaxation volume is that energy's slope in the pressure, where 1 Å³ is 6.24 meV/GPa. It's the crystal's change of volume at a fixed number of sites. An atom's listed neighbours are only its nearest, and may leave out bonds that are over about a tenth longer. A charged defect's values depend on where its electrons go, and have the Fermi level tied to the valence band's top unless they name the conduction band. Where a strain splits either edge, dipoles and slopes take its mean. In this host two valleys of the valence band's top are nearly level, so its slope is a blend of theirs. The barrier is the saddle's energy over the lowest form's, which needn't lie beside it, and leaves out the defect's formation. The migration dipole is the saddle's less the mean over the lowest form's orientations, and a positive migration volume means that pressure raises the barrier. Under biaxial strain the crystal is a film on the named plane with a free face, and under uniaxial stress a bar along the named direction with free sides, both by linear elasticity. Slopes are for the printed orientation under each equivalent plane or direction. The series takes at each sign the one that lowers the energy most, as if the defect could turn, and does so for the form and the saddle separately, so it gives the easiest copy of this hop, which needn't be enough for long-range travel. The barrier's slopes hold only while a strain splits the lowest form's orientations by less than kT.", "notes": ["Another form lay within 0.15 eV of the lowest, and could fall below it under strain.", "This charge needn't be the stable one at a given Fermi level.", "Without strain, one such path runs only within one plane, or any equivalent one, and the search found none as low that spreads further."], "host_crystal": {"space_group": "P-3m1", "a_b_c_Å": {"r²SCAN": [3.935, 3.935, 6.127], "HSE06": [3.919, 3.919, 6.139], "PBEsol": [3.906, 3.906, 6.041]}, "volume_per_atom_Å3": {"r²SCAN": 16.43, "HSE06": 16.33, "PBEsol": 15.97}, "bulk_modulus_GPa": {"r²SCAN": 116, "HSE06": 117, "PBEsol": 117}, "elastic_constants_in_r²SCAN_GPa": {"C11": 212, "C12": 127, "C13": 85, "C14": 31, "C24": -31, "C33": 134, "C44": 64, "C56": 31, "C66": 43}, "band_gap_eV": {"r²SCAN": 4.23, "HSE06": 5.28, "PBEsol": 3.77}, "gap_under_pressure_meV_per_GPa": {"r²SCAN": 1.8, "HSE06": 5.2, "PBEsol": 2.1}}, "lowest_form": {"charge": 2, "net_spin_μB": 0, "structure_in_r²SCAN": {"point_group_within_0.1_Å": "m", "in_words": "One Pd lies between the sites, with 4 O at 2.06 to 2.12 Å and 4 La at 2.93 to 2.96 Å. One O has 3 La at 2.30 to 2.35 Å and 1 La at 2.62 Å, and lies 1.03 Å from a site of O, which in the perfect crystal has 4 neighbours at a mean 2.39 Å. The host's other largest moves are La by 0.46 Å, O by 0.43 Å, O by 0.42 Å and O by 0.37 Å.", "nearest_atoms_Å": ["O 0.97 0.56 -0.93", "Pd -0.97 -0.56 0.93", "O 0.75 -1.39 1.71", "O -0.84 1.36 1.70", "O -1.07 -2.54 0.21", "O -2.74 0.34 0.20", "La 2.94 1.70 -0.59", "La 1.04 -1.78 -0.81", "La -1.03 1.79 -0.81", "La 0.87 0.52 -3.55", "La -1.14 -2.93 2.70", "La -3.10 0.47 2.70", "La 1.02 0.61 2.98"]}, "Bader_charges_and_volumes_in_r²SCAN": "Pd +0.72 e and 13.5 Å³; O -1.35 e and 13.4 Å³; the perfect host's La +2.09 e and 18.8 Å³; the perfect host's O -1.39 e and 14.8 Å³", "elastic_dipole_eV": {"r²SCAN": [9.8, 7.3, 19.8, -0.6, -1.0, 2.1], "HSE06": [11.4, 9.5, 19.4, -0.3, -0.5, 1.7], "PBEsol": [11.7, 9.0, 17.6, -0.7, -1.2, 2.3]}, "relaxation_volume_Å3": {"r²SCAN": 21.7, "HSE06": 21.9, "PBEsol": 20.6}, "relaxation_volume_with_the_Fermi_level_at_the_conduction_band_Å3": {"r²SCAN": 22.3, "HSE06": 23.5, "PBEsol": 21.3}}, "saddle": {"charge": 2, "net_spin_μB": 0, "structure_in_r²SCAN": {"point_group_within_0.1_Å": "1", "in_words": "One Pd lies between the sites, with 3 O at 1.99 to 2.08 Å and 2 La at 2.72 to 2.75 Å. One O has 1 Pd at 1.99 Å, 3 La at 2.37 to 2.47 Å and 1 La at 2.87 Å, and lies 0.81 Å from a site of O, which in the perfect crystal has 4 neighbours at a mean 2.39 Å. The host's other largest moves are La by 0.85 Å, O by 0.83 Å, O by 0.81 Å and La by 0.78 Å.", "nearest_atoms_Å": ["O -0.34 -0.38 -0.86", "Pd 0.34 0.38 0.86", "O 1.34 0.71 2.54", "O -1.65 0.53 1.46", "La -2.44 0.71 -0.89", "La -0.43 -2.77 -0.68", "La 1.75 0.80 -1.46", "La -0.54 -0.74 3.18", "La -0.46 -0.47 -3.73"]}, "Bader_charges_and_volumes_in_r²SCAN": "Pd +0.68 e and 17.0 Å³; O -1.21 e and 11.9 Å³", "elastic_dipole_eV": {"r²SCAN": [7.5, 12.9, 27.3, -5.4, -2.0, 1.3], "HSE06": [9.4, 14.2, 26.9, -5.0, -2.3, 1.1], "PBEsol": [9.3, 15.1, 25.5, -5.5, -2.1, 1.4]}, "relaxation_volume_Å3": {"r²SCAN": 29.1, "HSE06": 28.8, "PBEsol": 28.5}, "relaxation_volume_with_the_Fermi_level_at_the_conduction_band_Å3": {"r²SCAN": 29.7, "HSE06": 30.5, "PBEsol": 29.2}}, "hop": {"largest_moves_between_its_ends": "Pd by (0.9, -1.6, -0.1) Å, O by (-0.1, -0.3, -1.1) Å and O by (-0.9, 0.1, 0.3) Å", "barrier_eV": {"r²SCAN": 1.74, "HSE06": 1.74, "PBEsol": 1.77}, "migration_dipole_eV": {"r²SCAN": [-1.0, 4.4, 7.5, -5.4, -2.0, 1.3], "HSE06": [-1.1, 3.7, 7.4, -5.0, -2.3, 1.1], "PBEsol": [-1.1, 4.8, 7.9, -5.5, -2.1, 1.4]}, "migration_volume_Å3": {"r²SCAN": 7.4, "HSE06": 7.0, "PBEsol": 7.9}, "slopes_of_the_barrier": {"meV_per_%_of_biaxial_strain": {"(0 0 1)": {"r²SCAN": 62, "HSE06": 63, "PBEsol": 65}}, "meV_per_%_of_strain_under_uniaxial_stress": {"[1 0 0]": {"r²SCAN": 12, "HSE06": 4, "PBEsol": 19}, "[1 1 0]": {"r²SCAN": -21, "HSE06": -20, "PBEsol": -23}, "[0 1 0]": {"r²SCAN": 44, "HSE06": 49, "PBEsol": 43}}}, "classical_rates_with_an_assumed_prefactor_of_1e13_per_s": {"at_400_°C": {"log10_of_hops_per_s": {"r²SCAN": 0.0, "HSE06": -0.1, "PBEsol": -0.2}, "factor_at_1_GPa_of_pressure": {"r²SCAN": 0.45, "HSE06": 0.47, "PBEsol": 0.43}, "range_of_the_methods_in_decades": 0.2}}}, "agreement_of_the_methods": "Each of the defect's volumes and slopes has 3 methods. Of the 9 that aren't close to zero, they agree on every sign, and their range is a median 9% of the largest size.", "series_in_r²SCAN": {"hydrostatic_pressure": {"volume_change_%": [-1.5, 0.0, 1.5], "pressure_GPa": [1.79, 0.0, -1.68], "lowest_form": {"mean_distance_from_Pd_to_its_4_nearest_O_Å": [2.092, 2.09, 2.088]}, "saddle": {"mean_distance_from_Pd_to_its_3_nearest_O_Å": [2.018, 2.02, 2.022]}, "barrier_eV": [1.823, 1.736, 1.661]}, "biaxial_strain_on_(0 0 1)": {"strain_%": [-2.0, -1.0, 0.0, 1.0, 2.0], "stress_GPa": [-5.02, -2.41, 0.0, 2.2, 4.2], "volume_change_per_unit_strain": 0.73, "lowest_form": {"mean_distance_from_Pd_to_its_4_nearest_O_Å": [2.078, 2.085, 2.09, 2.093, 2.093]}, "saddle": {"mean_distance_from_Pd_to_its_3_nearest_O_Å": [2.026, 2.023, 2.02, 2.016, 2.013]}, "barrier_eV": [1.578, 1.666, 1.736, 1.792, 1.834]}, "uniaxial_stress_along_[1 0 0]_unless_another_is_named": {"strain_%": [-1.0, 0.0, 1.0], "stress_GPa": [-0.89, 0.0, 0.87], "volume_change_per_unit_strain": 0.14, "lowest_form": {"direction": ["[0 1 0]", null, "[1 0 0]"], "mean_distance_from_Pd_to_its_4_nearest_O_Å": [2.086, 2.09, 2.089]}, "saddle": {"direction": ["[0 1 0]", null, "[1 1 0]"], "mean_distance_from_Pd_to_its_3_nearest_O_Å": [2.018, 2.02, 2.019]}, "barrier_eV": [1.739, 1.736, 1.737]}}, "run_times": ["r²SCAN relaxation and search for lower states of the perfect supercell, in the DFT code (120 atoms): 177 s on 8 vCPUs (AMD EPYC).", "r²SCAN relaxation and search for lower states, in the DFT code (121 atoms): 276 s on 8 vCPUs (AMD EPYC).", "r²SCAN relaxations and searches for lower states under strain of the perfect supercell, in the DFT code, 5 runs (120 atoms): 315 to 698 s each on 8 vCPUs (AMD EPYC).", "r²SCAN relaxations and searches for lower states under strain, in the DFT code (121 atoms): 3,148 s on 8 vCPUs (AMD EPYC 9755).", "r²SCAN saddle search and search for lower states, in the DFT code (121 atoms): 1,113 s on 8 vCPUs (AMD EPYC 9755).", "r²SCAN saddle searches and searches for lower states under strain, in the DFT code (121 atoms): 4,505 s on 8 vCPUs (AMD EPYC 9755).", "HSE06 relaxation and search for lower states of the perfect supercell, in the DFT code (120 atoms): 48 s on one H200.", "HSE06 relaxation and search for lower states, in the DFT code (121 atoms): 32 s on one H100.", "HSE06 saddle search and search for lower states, in the DFT code (121 atoms): 50 s on one H100.", "PBEsol relaxation and search for lower states of the perfect supercell, in the DFT code (120 atoms): 154 s on 8 vCPUs (AMD EPYC).", "PBEsol relaxation and search for lower states, in the DFT code (121 atoms): 165 s on 8 vCPUs (AMD EPYC 9755).", "PBEsol saddle search and search for lower states, in the DFT code (121 atoms): 296 s on 8 vCPUs (AMD EPYC 9755)."]}